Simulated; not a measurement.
{"formula": "C24H32Cl12N6O2Pd3", "space_group": "P-1", "property": "Bader charges", "method": {"name": "r²SCAN+rVV10, with Bader's analysis of the density", "program": "our DFT code", "known_error": "In our tests on over 100 crystals, our DFT code's and VASP's mean charges of an element differed by 0.01 e in the median, and by about 0.3 e at most, in perchlorates, where our DFT code's match a calculation with all the electrons."}, "notes": ["Sites are numbered by element in the order of the structure's list, and are given only where an element's atoms differ by 0.05 e or more.", "A Bader charge is not an oxidation state: in a salt it's usually smaller, and in an alloy it also counts how the atoms share the space.", "Our own script averages the atoms' charges, and gives any maximum of the density on a bond between two like atoms of a non-metal or metalloid to those atoms."], "caution": "The crystal's structure or ground state is in some doubt; see the notes after the results.", "values": {"mean_charges_e": {"N": -1.29, "H": 0.28, "Pd": 0.65, "C": 0.24, "O": -1.19, "Cl": -0.56}, "charges_of_unlike_sites_e": {"N1": -1.15, "N2": -1.36, "N3": -1.36, "H1": 0.49, "H2": 0.5, "H3": 0.15, "H4": 0.48, "H5": 0.51, "H6": 0.19, "H7": 0.16, "H8": 0.13, "H9": 0.52, "H10": 0.17, "H11": 0.13, "H12": 0.11, "H13": 0.09, "H14": 0.17, "H15": 0.13, "H16": 0.61, "C1": 0.47, "C2": 0.02, "C3": 0.49, "C4": 0.5, "C5": 0.32, "C6": -0.03, "C7": 0.04, "C8": 0.04, "C9": 0.02, "C10": 0.57, "C11": -0.01, "C12": 0.49}, "mean_basin_volumes_Å3": {"N": 12.6, "H": 4.4, "Pd": 19.2, "C": 9.5, "O": 15.3, "Cl": 29.8}}, "structure": {"cell": {"a": 7.715, "b": 7.715, "c": 15.499, "alpha": 85.43, "beta": 80.57, "gamma": 78.72}, "sites": [["N", "2i", 0.1747, 0.8261, 0.7757], ["N", "2i", 0.2253, 0.2561, 0.5168], ["N", "2i", 0.3701, 0.6152, 0.0905], ["H", "2i", 0.1054, 0.9524, 0.7643], ["H", "2i", 0.1223, 0.787, 0.8398], ["H", "2i", 0.1178, 0.0869, 0.4532], ["H", "2i", 0.1438, 0.7431, 0.7337], ["H", "2i", 0.1758, 0.362, 0.4776], ["H", "2i", 0.1884, 0.4642, 0.0698], ["H", "2i", 0.2404, 0.8227, 0.5462], ["H", "2i", 0.2833, 0.4861, 0.8018], ["H", "2i", 0.3094, 0.7226, 0.0549], ["H", "2i", 0.3355, 0.4214, 0.5809], ["H", "2i", 0.3382, 0.198, 0.1508], ["H", "2i", 0.3843, 0.9448, 0.7961], ["H", "2i", 0.4045, 0.1775, 0.3324], ["H", "2i", 0.4446, 0.2387, 0.8883], ["H", "2i", 0.4785, 0.1704, 0.675], ["H", "2i", 0.4613, 0.4242, 0.3704], ["Pd", "1a", 0, 0, 0], ["Pd", "2i", 0.1017, 0.6793, 0.3064], ["C", "2i", 0.1933, 0.0956, 0.5053], ["C", "2i", 0.2627, 0.9529, 0.5564], ["C", "2i", 0.305, 0.4648, 0.1001], ["C", "2i", 0.3213, 0.2858, 0.577], ["C", "2i", 0.3698, 0.8235, 0.7684], ["C", "2i", 0.3682, 0.9769, 0.6179], ["C", "2i", 0.3956, 0.1465, 0.6288], ["C", "2i", 0.3892, 0.3204, 0.1455], ["C", "2i", 0.3997, 0.5054, 0.828], ["C", "2i", 0.4532, 0.8185, 0.6704], ["C", "2i", 0.4603, 0.6659, 0.8185], ["C", "2i", 0.4869, 0.3654, 0.8751], ["O", "2i", 0.4273, 0.6631, 0.6368], ["Cl", "2i", 0.0365, 0.709, 0.9633], ["Cl", "2i", 0.027, 0.4001, 0.3361], ["Cl", "2i", 0.0706, 0.2544, 0.8033], ["Cl", "2i", 0.1929, 0.9488, 0.2776], ["Cl", "2i", 0.2593, 0.6253, 0.4236], ["Cl", "2i", 0.3053, 0.9789, 0.9826]], "relaxed_in": "r²SCAN+rVV10", "starting_structure": "a measured one from the Crystallography Open Database"}, "ground_state": {"method": "r²SCAN+rVV10", "program": "our DFT code", "energy_above_hull_meV_per_atom": 173, "magnetic_order": "none"}, "notes_on_the_results": {"notes": ["The remaining notes are on the crystal's structure and ground state.", "In our tests on crystals of molecules, so narrow a gap in r²SCAN+rVV10 was typically 25 to 40% narrower than HSE06's."]}, "run_times": {"this_property": ["Our DFT code, r²SCAN+rVV10 single point with Bader charges (79 atoms, 50 k-points): 41 s on 16 vCPUs (AMD EPYC)."]}}